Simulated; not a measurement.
{"step": "SiClCH2CHCH2* → CH2CHCH2* + SiCl*", "face": "NiSi(010)", "about": "Part of a network of reactions for the thermal atomic layer deposition of NiSi on itself. The slab was cut from the crystal at rev-vdW-DF2's lattice (a = 5.156, b = 3.364, c = 5.600 Å), and is 6.7 Å thick, with its lowest 40% of atoms held and Ni and Si outermost. In rev-vdW-DF2 its surface energy is 16% above that of the lowest face that was tried, (111), at chemical potentials midway between those of the film's equilibria with its two neighbouring solids. In rev-vdW-DF2's tests of this slab with Cl, CO and an adatom, a finer k-mesh than the energies' moved an energy of adsorption by up to 0.01 eV (0.9%), a wider cell (where the site was the same) by 0.05 eV (3.9%), and more held layers by 0.03 eV (2.3%), where the percentages are of those energies' mean size. Large adsorbates in the wide cell also shift the top atoms sideways, by up to 0.5 Å, which those tests don't cover. ", "method": "Plane-wave PAW DFT in our DFT code. rev-vdW-DF2 made the structures and vibrations, from starts that learned potentials proposed, and r²SCAN+rVV10, optB88-vdW and RPBE are single points on those structures. optB88-vdW is close kin to rev-vdW-DF2, so their agreement shows little, and RPBE has no dispersion, so it binds large fragments too weakly. A star marks what is adsorbed. Each fragment is alone in its cell on a clean face, where a film that grows is crowded and rough. Energies are electronic, with no zero-point energy unless they say so. The slab is Ni40Si40, with its lowest 32 atoms held, in a cell of 1.16 nm² by 22.5 Å, with a dipole correction. Its k-mesh is 2×2 shifted for structures and 3×3 shifted for energies, which are extrapolated from a Gaussian smearing of 0.2 eV. Each energy had a search for lower electronic states. rev-vdW-DF2's also tested for a magnet, and the other methods have spin only where it found one. Wavenumbers are with the slab held still, so by the reduced mass the stretch of a bond to one of its atoms is too low, by up to about half where that atom is much the lighter. Reactants and products are each at their lowest found, and apart, from runs that aren't among those timed here. Atoms count as bonded within 1.22 times the sum of their covalent radii plus 0.1 Å, and hollows of different stacking aren't told apart.", "search": "The learned potential PET-MAD began 18 scans and 40 guesses with the bonds half made, and refined the lowest, which it also tried at 24 other places. Another learned potential climbed from 32 copies of the lowest tops. DFT tried 3 of the lowest paths, and a lower one may exist. Moves between sites and conformers are taken to be faster than the step. One calculator jumped between all these structures, which is the likely cause of any warning on its trajectory's energy.", "known_errors": ["Against 15 barriers of small molecules on Ru, Rh, Ir and NiAl, derived from measurements (three are those of functionals that match molecular beams, one of them RPBE), the mean absolute error was 0.41 eV (46% of the mean size) in rev-vdW-DF2, 0.50 (55%) in r²SCAN+rVV10, 0.35 (39%) in optB88-vdW and 0.16 (18%) in RPBE. On average rev-vdW-DF2 put the 7 from the gas 0.56 eV (77%) too low, the 5 splittings on the surface 0.29 eV (31%) too low and the 3 recombinations 0.28 eV (22%) too high. In rev-vdW-DF2, 29 differences between them of over 0.2 eV (0.87 on average) were 58% off, and 86% had the right sign. So rev-vdW-DF2 missed our pass mark (0.2 eV and 25%, with differences under 50% off and 85% right in sign). RPBE met it. Trends between faces are barely tested. No measured case had a halogen, a precursor or a large ligand, or was on Mo or a silicide.", "A random 162 steps were searched again on PET-MAD alone, about three times as hard and from another seed. In rev-vdW-DF2 its top was over 0.1 eV lower (about 14% of a typical barrier) in 24, and that much higher in 11. Only 10 of the lower ones were converged saddles that lead to the products, and those were at most 0.5 eV lower.", "As a test of the program alone, VASP made r²SCAN+rVV10 single points on the same structures for 1099 steps of smaller fragments without spin. Its barriers differed from our DFT code's by a mean 0.004 eV (0.6% of their mean size), and by at most 0.03."], "outcome": "The top is a saddle that was converged on DFT's forces, with a negative curvature along its mode. DFT relaxations from its two sides gave the structures before and after it. Those could stop at 0.05 eV/Å, so either may be a shelf and no true minimum.", "top_above_the_reactants_eV": {"rev-vdW-DF2": 0.98, "r²SCAN+rVV10": 1.06, "optB88-vdW": 1.06, "RPBE": 0.94, "range": "0.12 eV, 12% of their mean size (0.08 eV without RPBE)"}, "reaction_energy_eV": {"rev-vdW-DF2": -0.03, "r²SCAN+rVV10": -0.1, "optB88-vdW": 0.03, "RPBE": -0.11, "range": "0.14 eV, of values near zero (0.13 eV without RPBE)", "signs": "too near zero to tell"}, "rates": {"about": "By transition-state theory, at kT/h over the highest in free energy of the top and the two sides, with no tunnelling, diffusion or count of equivalent paths. Where two fragments meet, a constant is per site, and is to be multiplied by both coverages. The adsorbate's atoms vibrate harmonically on a rigid slab, with imaginary modes and those under 50 cm⁻¹ raised to that, which understates the entropy of what is loosely bound.", "°C": [200, 300, 400], "forward": {"rev-vdW-DF2_zero_point_change_to_the_top_eV": -0.04, "rev-vdW-DF2_prefactor_over_the_top_at_300_°C_per_s": "9.4e+12", "log10_rate_constant_per_s": {"rev-vdW-DF2": [2.9, 4.7, 5.9], "r²SCAN+rVV10": [2.1, 4.0, 5.4], "optB88-vdW": [2.0, 4.0, 5.4], "RPBE": [3.3, 5.0, 6.3], "range": [1.3, 1.0, 0.9], "range_without_RPBE": [0.9, 0.7, 0.5]}}, "backward": {"rev-vdW-DF2_zero_point_change_to_the_top_eV": -0.01, "rev-vdW-DF2_prefactor_over_the_top_at_300_°C_per_s": "7.0e+12", "log10_rate_constant_per_s": {"rev-vdW-DF2": [2.1, 4.0, 5.3], "r²SCAN+rVV10": [0.5, 2.7, 4.2], "optB88-vdW": [1.9, 3.8, 5.2], "RPBE": [1.7, 3.6, 5.0], "range": [1.6, 1.3, 1.1], "range_without_RPBE": [1.6, 1.3, 1.1]}}}, "in_rev-vdW-DF2": {"apart": {"SiClCH2CHCH2*": "C to 1 Si (×2); Si to 1 Ni and 2 Si", "CH2CHCH2*": "C to 1 Si (×3)", "SiCl*": "Si to 2 Ni and 2 Si"}, "along_the_path": {"before": {"eV_against_the_top_on_the_structures_mesh": -0.83, "parting_C6–Si9_Å": 1.9, "bonded": "C to 1 Si (×2); Si to 2 Ni and 1 Si"}, "top": {"eV_against_the_top_on_the_structures_mesh": 0.0, "parting_C6–Si9_Å": 2.29, "bonded": "C to 1 Si (×2); C to 1 Ni; Si to 2 Ni and 2 Si"}, "after": {"eV_against_the_top_on_the_structures_mesh": -0.54, "parting_C6–Si9_Å": 3.22, "bonded": "C to 1 Si (×2); C to 1 Ni; Si to 2 Ni and 2 Si"}}, "at_the_top": {"bonds_to_the_slab_Å": {"C1–Si(s)": [1.95], "C4–Si(s)": [1.94], "C6–Ni(s)": [2.19], "Si9–Ni(s)": [2.25, 2.3], "Si9–Si(s)": [2.52, 2.85]}, "own_bonds_Å": {"C1–C4": 1.54, "C4–C6": 1.54, "C6–Si9": 2.29, "Si9–Cl10": 2.1}, "bader_charge_e": -1.11, "bader_charges_e": {"C1": -0.62, "C4": -0.55, "C6": -0.4, "Si9": 1.05, "Cl10": -0.73}, "work_function_eV": {"clean": 5.01, "with_it": 4.79}, "d_band_centre_of_the_bonded_atoms_when_clean_eV": -1.77, "largest_move_of_a_slab_atom_Å": 0.28, "wavenumbers_cm-1": "150i 48 78 158 184 205 223 264 346 421 480 507 536 591 679 870 962 1013 1034 1039 1129 1159 1240 1367 1375 2905 2923 2938 2953 2998", "structure_Å": "C1 0.00 0.00 1.80; H2 -0.89 -0.61 2.01; H3 0.05 0.76 2.60; C4 1.26 -0.88 1.82; H5 1.16 -1.68 2.58; C6 2.53 -0.05 2.04; H7 2.34 1.03 1.93; H8 2.93 -0.17 3.06; Si9 4.56 -0.91 1.43; Cl10 5.27 -1.20 3.38; Si(s) -0.51 0.86 0.13; Si(s) 1.61 -1.59 0.05; Ni(s) 3.19 0.11 -0.03; Si(s) 6.94 -1.51 -0.02; Si(s) 5.40 1.01 0.02; Ni(s) 3.82 -2.43 -0.13"}}, "run_times": ["a search for a fragment's poses with the learned potential PET-MAD (90 atoms): 570 s on 16 vCPUs (Intel Xeon).", "a search for a step's saddles with the learned potential PET-MAD (90 atoms): 1,147 s on 16 vCPUs (AMD EPYC).", "rev-vdW-DF2 search for a saddle and its ends in our DFT code, with the learned potential PET-MAD choosing the steps (90 atoms): 879 s on 16 vCPUs (AMD EPYC).", "rev-vdW-DF2 relaxation of a slab in our DFT code (80 atoms): 40 s on 16 vCPUs (Intel Xeon).", "rev-vdW-DF2 single point on a slab in our DFT code, with a search for lower electronic states, 3 runs (80 to 90 atoms): 25 to 288 s each on 16 vCPUs (AMD EPYC, Intel Xeon).", "r²SCAN+rVV10 single point on a slab in our DFT code, with a search for lower electronic states, 2 runs (80 to 90 atoms): 165 to 243 s each on 16 vCPUs (AMD EPYC, Intel Xeon).", "optB88-vdW single point on a slab in our DFT code, with a search for lower electronic states, 2 runs (80 to 90 atoms): 48 to 96 s each on 16 vCPUs (Intel Xeon).", "RPBE single point on a slab in our DFT code, with a search for lower electronic states, 2 runs (80 to 90 atoms): 28 to 82 s each on 16 vCPUs (AMD EPYC, Intel Xeon).", "searches for saddles and their ends with a learned potential, and not DFT (90 atoms): 27 s on one shared H100.", "rev-vdW-DF2 force constants of an adsorbate by finite differences in our DFT code, 2 runs (90 atoms): 533 to 828 s each on 16 vCPUs (AMD EPYC)."]}